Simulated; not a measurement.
{"formula": "Mn2Co", "space_group": "I4/mmm", "property": "Bader charges", "method": {"name": "r²SCAN, with Bader's analysis of the density", "program": "our DFT code", "known_error": "In our tests on over 100 crystals, our DFT code's and VASP's mean charges of an element differed by 0.01 e in the median, and by about 0.3 e at most, in perchlorates, where our DFT code's match a calculation with all the electrons."}, "notes": ["A Bader charge is not an oxidation state: in a salt it's usually smaller, and in an alloy it also counts how the atoms share the space.", "Our own script averages the atoms' charges, and gives any maximum of the density on a bond between two like atoms of a non-metal or metalloid to those atoms.", "Electrons between the atoms, as in an electride, count as an atom's unless the density has a maximum there.", "The remaining notes are on the crystal's structure and ground state.", "r²SCAN can give a metal moments that are too large, or that the real one lacks, and can choose the wrong order.", "r²SCAN's large moments on Mn made several metals' volumes over 5% too large in our tests."], "caution": "The crystal's structure or ground state is in some doubt; see the notes after the results.", "values": {"mean_charges_e": {"Mn": 0.27, "Co": -0.53}, "mean_basin_volumes_Å3": {"Mn": 12.1, "Co": 13.4}}, "structure": {"cell": {"a": 2.974, "c": 8.509}, "sites": [["Mn", "4e", 0, 0, 0.3385], ["Co", "2a", 0, 0, 0]], "relaxed_in": "r²SCAN", "starting_structure": "a calculated one from the Alexandria database"}, "ground_state": {"method": "r²SCAN", "program": "our DFT code", "energy_above_hull_meV_per_atom": 0, "magnetic_order": "antiferromagnetic"}, "notes_on_the_results": {"notes": ["The remaining notes are on the crystal's structure and ground state.", "The crystal's relaxation moved far from the starting structure.", "The crystal's relaxation began in space group C2/m with 6 atoms in the primitive cell, and ended within 0.03 Å of the higher symmetry of space group I4/mmm."]}, "run_times": {"this_property": ["Our DFT code, r²SCAN single point with Bader charges (12 atoms, 594 k-points, spin-polarised): 64 s on 16 vCPUs (AMD EPYC)."]}}